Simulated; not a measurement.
{"formula": "ZnIn2SnP4", "space_group": "I-42m", "property": "point defect", "of": {"defect": "Al on Sn's site"}, "method": {"name": "r²SCAN supercell at one k-point, searched from several starting structures in PBEsol, corrected for its size, and set against HSE06's band edges", "program": "VASP 6.6.1, with our DFT code for the band edges and the permittivity, and pydefect 0.10.1 for the correction", "known_error": "Twenty-four acceptors' levels were 0.26 eV from measured ones on average, and mostly too deep; formation energies were 0.5 eV off for Schottky and Frenkel pairs, nearly all in halides, and a like calculation of neutral oxygen vacancies was 0.8 eV off."}, "notes": ["Only the nearest neighbours are listed, so longer bonds may be left out."], "caution": "Some of these results are doubtful; see the notes after them.", "values": {"host_band_gap_eV": 1.46, "stable_charges": [0, -1], "transition_levels": [{"charges": "0/-1", "above_valence_band_eV": 0.03, "below_conduction_band_eV": 1.42, "kind": "shallow acceptor"}], "formation_energy_with_fermi_level_at_valence_band_top_eV": {"0": 0.88, "-1": 0.91}, "formation_energy_with_fermi_level_in_mid_gap_eV": 0.18, "growth_for_these_energies": {"favours_the_defect": "most", "chemical_potentials_from_elements_at_0_K_eV": {"Al": -1.09, "Sn": -0.1}, "in_equilibrium_with": ["the phases into which the crystal would decompose, in its place", "solid ZnSnP₂ from the Materials Project", "solid AlP from the Materials Project", "solid ZnP₂ from the Materials Project", "solid Zn₃P₂ from the Materials Project"]}}, "structure": {"cell": {"a": 5.775, "c": 11.587}, "sites": [["Zn", "2a", 0, 0, 0], ["In", "4d", 0, 0.5, 0.25], ["Sn", "2b", 0, 0, 0.5], ["P", "8i", 0.2401, 0.2401, 0.1189]], "relaxed_in": "r²SCAN", "starting_structure": "a calculated one, made by putting other elements into a structure from the Materials Project or the Crystallography Open Database and relaxing it with the learned potential PET-OMat"}, "ground_state": {"method": "r²SCAN", "program": "our DFT code", "energy_above_hull_meV_per_atom": 8, "magnetic_order": "none"}, "notes_on_the_results": {"notes": ["Charges from +3 to −1 were calculated, in a supercell of 48 atoms whose images lie 10.8 Å apart. There, at one mean-value k-point, away from Γ, VASP relaxed 13 defect structures with PBEsol, and then, with r²SCAN, the best at each charge that the defect held. A relaxation stops, often at its first step in the second functional, once it is predicted to gain under 4 meV more in the first or 8 meV in the second, and that gain is counted. One that runs out of steps may have up to 50 meV left. The size correction (after Kumagai and Oba) uses a static permittivity of 12.8.", "Aligned by the mean electrostatic potential, HSE06's valence-band top lies 0.26 eV below r²SCAN's, and its conduction-band bottom 0.12 eV above r²SCAN's, whose gap is 1.08 eV with the supercell's settings. These values leave out spin–orbit coupling, which narrows the ground state's gap by 0.03 eV. Unless it is said below, a deep level stays put while those edges move, so its depth changes by that edge's shift.", "The level (0/−1) is shallow: no deeper state of its hole was found by a search that began in PBEsol, and a hydrogen-like model with a calculated band mass of 0.41 free-electron masses binds it by roughly 0.034 eV.", "At a charge of −1, it has 4 P at 2.39 Å, where Sn had 4 P at 2.53 Å.", "These energies put the crystal 8 meV per atom above its competing phases of other formulas, which is within the functional's error, so it is taken as level with them, which narrows the chemical potentials' range or fixes them.", "With the Fermi level at the valence-band top, the formation energy is 3.42 eV at a charge of +3, 2.56 eV at +2 and 1.93 eV at +1. By these runs those charges are never stable, and in a larger cell the defect may not keep them.", "With the Fermi level less than 0.55 eV below the conduction-band bottom its energy is below zero, so it would form until it had pushed the Fermi level back.", "The remaining notes are on the crystal's structure and ground state.", "At its size, the gap in r²SCAN is typically 20 to 40% too narrow, by our tests, and can be under half the real one."]}, "run_times": {"this_property": ["Our DFT code, r²SCAN single point (8 atoms, 75 k-points): 7 s on 4 vCPUs (AMD EPYC).", "Our DFT code, HSE06 single point with band energies (8 atoms, 75 k-points, bands at 3 k-points): 55 s on 16 vCPUs (AMD EPYC).", "Our DFT code, r²SCAN single point with band energies (8 atoms, 5×5×5 k-mesh, bands at 4 k-points): 8 s on 4 vCPUs (AMD EPYC).", "Our DFT code, r²SCAN DFPT Γ-point phonons, permittivity and Born charges with their ground state (8 atoms, 147 k-points, 8×8×8 k-mesh for the density and further k-points of its own for the field's response): 92 s on 16 vCPUs (AMD EPYC).", "pydefect, finite-size charge corrections, 14 runs: 2 to 3 s each on 4 vCPUs (AMD EPYC), summing to 38 s.", "Its runs, timed or not, include those on the perfect crystal, and any on an element, but not those behind its hull of competing phases."]}}